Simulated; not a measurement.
{"material": "amorphous Al₄₅Si₃₉Hf₁₆ oxynitride with 43% N", "family": "amorphous high-κ oxides", "design": {"base": "Al", "second": "Hf", "second_percent": 16, "third": "Si", "third_percent": 39, "fourth": null, "fourth_percent": 0, "nitrogen": 43}, "nominal_atomic_percent": {"Al": 18.29, "Hf": 6.5, "N": 25.53, "O": 33.84, "Si": 15.85}, "method": "One cell of this glass, which learned potentials quenched from the melt and DFT then relaxed. One cell's values scatter about the glass's. Springs kept the hot anions from pairing. So fast a quench leaves more disorder than a real glass has, and the composition may really crystallise or unmix. VASP then calculated the cells in r²SCAN+rVV10 at one k-point, without spin. A cell counts as relaxed if no force is over 0.15 eV/Å. A learned potential proposes how the ions follow a strain or a field, and directions in which it slides are pinned. That can leave one cell's modulus a fifth too high. The moduli are Voigt's averages, an upper bound. Neighbours are counted within 1.32 times the cation's usual distance to its three nearest anions, and their means are over the cations. The mean bond length averages each kind of bond's median. The formation energy is from the elements' crystals and molecules, whose runs had their own cutoff and k-meshes, with no correction. The electrons' responses are plain r²SCAN's. The spectrum is of independent electrons on a finer mesh, with the empty bands raised by HSE06's shift. Tauc's line is fitted where α is 30,000 to 200,000 per cm, and no gap is given where it ends well below the cells' lowest transitions. The index is at 633 nm, from ε∞ in a finite field, with that spectrum's dispersion.", "check_against_measurements": {"summary": "Against measurements on dense films and bulk glasses of oxides and oxynitrides, this method's mean error, and its root-mean-square error in a change, were: density 1% low and 5% (45 cases); Young's modulus 18% low and 21% (29 cases); index 1% high and 3% (34 cases); dielectric constant κ 3% low and 37% (76 cases); Tauc gap 13% low and 23% (31 cases, and 1 with no value). Over amorphous materials of all sorts, they were 1% high and 2% for 50 bond lengths, and 1% high and 13% for 53 coordination numbers. No formation energy or thermal conductivity was compared.", "properties": {"density": {"bar": "met", "least_change_taken_as_resolved": "12%"}, "Young's modulus": {"bar": "missed, with an error in a change of 21% (23% among films), against a bar of 11% and 64% for predicting no change", "least_change_taken_as_resolved": "26%"}, "refractive index": {"bar": "missed, with an error in a change of 4.1% among films, against a bar of 3.5% and 19% for predicting no change", "least_change_taken_as_resolved": "7%"}, "dielectric constant κ": {"bar": "missed, with an error in a change of 37% (45% among films), against a bar of 15% and 90% for predicting no change", "least_change_taken_as_resolved": "57%"}, "Tauc gap": {"bar": "missed, with an error in a change of 23%, against a bar of 9% and 39% for predicting no change", "least_change_taken_as_resolved": "26%"}, "mean bond length": {"bar": "missed, with an error in a change of 2.7% among films, against a bar of 2% and 22% for predicting no change", "least_change_taken_as_resolved": "4%"}, "mean coordination number": {"bar": "missed, with an error in a change of 13% (15% among films), against a bar of 10% and 69% for predicting no change", "least_change_taken_as_resolved": "17%"}}}, "atoms_in_the_cell": {"Al": 19, "Hf": 6, "N": 25, "O": 33, "Si": 15}, "density_g_per_cm3": 4.385, "youngs_modulus_gpa": 181.188, "mean_coordination": 4.5, "mean_bond_length_angstrom": 1.863, "formation_energy_ev_per_atom": -2.347, "static_dielectric_constant": 10.969, "refractive_index": 1.932, "tauc_gap_ev": 4.496, "bulk_modulus_gpa": 143.746, "shear_modulus_gpa": 70.232, "electronic_dielectric_constant": 3.632, "hse06_gap_between_levels_at_gamma_ev": 4.416, "failures": [], "structure_from_the_learned_potential": {"cubic_cell_side_angstrom": 10.309, "positions_angstrom": {"Al": [[3.912, 7.797, 6.64], [5.942, 3.929, 5.119], [0.851, 4.242, 4.686], [1.564, 4.77, 0.203], [7.875, 6.045, 0.128], [5.91, 6.393, 2.972], [9.406, 3.449, 1.814], [5.919, 7.886, 0.342], [1.654, 5.731, 6.966], [5.635, 1.867, 2.905], [6.955, 8.106, 5.706], [8.503, 0.702, 1.587], [3.68, 9.85, 4.792], [8.355, 5.418, 4.27], [1.484, 0.769, 4.133], [0.24, 0.842, 9.722], [6.238, 0.987, 5.381], [3.059, 7.617, 9.863], [6.229, 0.878, 0.037]], "Hf": [[5.205, 5.612, 8.052], [2.998, 2.313, 9.974], [9.203, 10.227, 6.341], [3.298, 2.894, 6.718], [2.333, 6.78, 3.839], [9.314, 8.581, 3.51]], "N": [[8.617, 5.629, 6.132], [2.549, 10.139, 2.9], [5.295, 9.082, 1.619], [10.253, 9.221, 9.454], [0.901, 6.152, 5.207], [5.384, 1.59, 6.918], [5.232, 0.254, 3.914], [6.565, 4.083, 6.9], [8.912, 6.614, 3.014], [4.414, 3.64, 8.439], [6.827, 2.357, 9.283], [9.118, 3.733, 8.3], [3.074, 1.023, 8.199], [6.293, 7.863, 3.989], [0.349, 6.89, 7.658], [9.417, 4.039, 3.857], [1.332, 3.882, 6.576], [2.563, 0.925, 5.637], [0.955, 7.614, 2.486], [0.366, 1.42, 7.784], [1.49, 3.532, 9.209], [8.936, 8.157, 5.575], [2.706, 8.955, 0.707], [9.378, 2.02, 0.322], [3.22, 8.082, 4.986]], "O": [[7.482, 7.852, 9.779], [1.664, 1.135, 0.37], [8.772, 1.765, 5.59], [10.189, 9.84, 1.858], [0.375, 4.809, 1.573], [6.484, 6.435, 1.273], [6.771, 1.508, 1.632], [2.265, 4.581, 3.598], [8.191, 4.237, 0.632], [9.024, 1.867, 2.807], [0.063, 10.104, 4.526], [3.372, 6.13, 7.209], [5.712, 7.179, 6.743], [4.139, 5.896, 2.775], [4.244, 3.978, 5.467], [2.963, 3.997, 1.08], [8.185, 9.6, 7.926], [7.212, 9.911, 5.681], [9.488, 6.675, 0.39], [4.75, 7.071, 9.558], [4.591, 3.236, 2.873], [0.779, 2.361, 4.242], [0.916, 9.455, 6.953], [4.332, 1.13, 0.938], [5.396, 10.13, 9.14], [2.006, 6.338, 10.152], [6.519, 2.434, 4.398], [7.828, 10.178, 0.133], [7.26, 5.553, 8.766], [6.609, 5.128, 4.018], [4.492, 9.498, 6.663], [7.765, 9.727, 2.801], [2.554, 8.319, 8.315]], "Si": [[9.841, 6.819, 6.148], [8.332, 3.024, 9.731], [9.409, 2.405, 4.273], [8.511, 9.094, 9.408], [8.046, 4.771, 7.452], [10.105, 6.414, 1.838], [3.774, 9.971, 1.548], [0.884, 8.38, 8.265], [1.419, 9.19, 1.814], [1.764, 0.583, 7.146], [5.914, 2.854, 7.959], [0.427, 3.173, 7.933], [3.527, 4.351, 2.575], [6.152, 9.287, 3.106], [4.622, 0.32, 7.821]]}}, "structure_relaxed_by_dft": {"cubic_cell_side_angstrom": 10.297, "positions_angstrom": {"Al": [[3.934, 7.769, 6.61], [5.929, 3.915, 5.096], [0.848, 4.242, 4.674], [1.563, 4.765, 0.2], [7.856, 6.031, 0.131], [5.894, 6.384, 2.967], [9.392, 3.44, 1.819], [5.907, 7.877, 0.339], [1.655, 5.722, 6.94], [5.62, 1.859, 2.876], [6.962, 8.09, 5.697], [8.513, 0.687, 1.596], [3.66, 9.838, 4.771], [8.333, 5.417, 4.255], [1.471, 0.781, 4.135], [0.231, 0.836, 9.704], [6.228, 0.98, 5.364], [3.054, 7.617, 9.862], [6.256, 0.883, 0.029]], "Hf": [[5.197, 5.601, 8.053], [3.009, 2.302, 9.981], [9.188, 10.227, 6.342], [3.277, 2.888, 6.72], [2.327, 6.779, 3.819], [9.302, 8.566, 3.508]], "N": [[8.591, 5.634, 6.116], [2.538, 10.14, 2.906], [5.293, 9.074, 1.619], [10.241, 9.2, 9.447], [0.894, 6.142, 5.188], [5.375, 1.577, 6.903], [5.218, 0.252, 3.902], [6.558, 4.071, 6.877], [8.901, 6.604, 3.002], [4.416, 3.619, 8.437], [6.837, 2.344, 9.254], [9.109, 3.735, 8.287], [3.071, 1.023, 8.193], [6.299, 7.847, 3.984], [0.353, 6.87, 7.646], [9.396, 4.037, 3.844], [1.318, 3.876, 6.56], [2.558, 0.914, 5.637], [0.935, 7.627, 2.486], [0.364, 1.413, 7.774], [1.505, 3.531, 9.192], [8.94, 8.158, 5.572], [2.713, 8.954, 0.721], [9.375, 2.026, 0.324], [3.229, 8.063, 4.958]], "O": [[7.472, 7.835, 9.774], [1.665, 1.119, 0.35], [8.76, 1.784, 5.598], [10.165, 9.849, 1.858], [0.374, 4.8, 1.571], [6.466, 6.422, 1.27], [6.779, 1.508, 1.625], [2.267, 4.579, 3.602], [8.173, 4.234, 0.638], [9.021, 1.864, 2.802], [0.049, 10.114, 4.522], [3.374, 6.117, 7.192], [5.718, 7.158, 6.731], [4.127, 5.904, 2.759], [4.232, 3.956, 5.467], [2.958, 3.99, 1.083], [8.164, 9.575, 7.918], [7.21, 9.9, 5.662], [9.477, 6.653, 0.372], [4.74, 7.066, 9.542], [4.599, 3.247, 2.883], [0.78, 2.375, 4.238], [0.902, 9.435, 6.95], [4.326, 1.157, 0.988], [5.376, 10.143, 9.151], [2.006, 6.346, 10.195], [6.514, 2.42, 4.38], [7.831, 10.163, 0.134], [7.243, 5.534, 8.761], [6.591, 5.118, 4.005], [4.477, 9.472, 6.662], [7.759, 9.713, 2.795], [2.547, 8.304, 8.316]], "Si": [[9.829, 6.813, 6.139], [8.329, 3.025, 9.718], [9.389, 2.409, 4.269], [8.505, 9.071, 9.399], [8.031, 4.767, 7.435], [10.094, 6.411, 1.826], [3.776, 9.965, 1.567], [0.879, 8.353, 8.26], [1.413, 9.197, 1.806], [1.765, 0.569, 7.144], [5.911, 2.844, 7.941], [0.429, 3.174, 7.926], [3.524, 4.352, 2.574], [6.149, 9.271, 3.109], [4.612, 0.313, 7.811]]}}, "run_times": ["melt and quench on the learned potential PET-MAD-S 1.6 (with VASP's single points, to correct its pressure), 6 runs (96 to 101 atoms): 4,560 to 11,738 s each on 4 vCPUs (AMD EPYC).", "r²SCAN+rVV10 relaxation in VASP, 6 runs (96 to 101 atoms): 192 to 751 s each on 16 vCPUs (AMD EPYC, Intel Xeon).", "r²SCAN response to a field in VASP, 4 runs (96 to 101 atoms): 756 to 2,636 s each on 16 vCPUs (AMD EPYC).", "r²SCAN+rVV10 force constants in VASP, 4 runs (96 to 101 atoms): 383 to 1,116 s each on 16 vCPUs (AMD EPYC, Intel Xeon).", "r²SCAN+rVV10 elastic constants in VASP, 6 runs (96 to 101 atoms): 791 to 1,776 s each on 16 vCPUs (AMD EPYC, Intel Xeon).", "HSE06 levels in VASP, 4 runs (96 to 101 atoms): 125 to 270 s each on 16 vCPUs (AMD EPYC, Intel Xeon).", "r²SCAN optical spectrum in VASP, 4 runs (96 to 101 atoms): 331 to 463 s each on 16 vCPUs (AMD EPYC, Intel Xeon)."]}